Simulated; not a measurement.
{"formula": "Sr3Ga4O9", "space_group": "P-1", "property": "core-level binding energy in X-ray photoemission", "of": {"line": "O 1s"}, "method": {"name": "HSE06 without the valence electrons' spin–orbit coupling, with a core electron taken out of one atom in a supercell of 64 atoms, and the valence electrons relaxed (ΔSCF)", "program": "dft", "known_error": "In our tests without moments, this calculation in HSE06 missed 25 measured lines of B to Ti by 0.45 eV on average, mostly on the low side."}, "notes": ["The hole leaves the supercell charged. The DFT code adds 0.65 eV for its periodic images, with the electrons' permittivity of 3.1 to 3.2 that it gives in r²SCAN.", "Counted from the valence band's top, an energy tells as much of that top as of the atom's charge, and a spectrum that is counted from the Fermi level would lie higher.", "The sites of O are numbered as the structure lists them, and a value without a site is the mean over its atoms.", "The energies are the calculation's own, with no measured line to set their scale. In the supercell, the DFT code's search for a lower state of the electrons was off. Satellites, vibrations and surfaces are left out.", "The remaining notes are on the crystal's structure and ground state.", "The gap in r²SCAN is typically 20 to 30% too narrow, by our tests."], "structure": {"cell": {"a": 6.752, "b": 8.037, "c": 9.721, "alpha": 85.1, "beta": 72.56, "gamma": 74.36}, "sites": [["Sr", "2i", 0.0587, 0.0521, 0.1889], ["Sr", "2i", 0.1855, 0.5684, 0.177], ["Sr", "2i", 0.3132, 0.2148, 0.4605], ["Ga", "2i", 0.2511, 0.7496, 0.4434], ["Ga", "2i", 0.3355, 0.5515, 0.7336], ["Ga", "2i", 0.3906, 0.1709, 0.8006], ["Ga", "2i", 0.4388, 0.8055, 0.919], ["O", "2i", 0.0195, 0.8168, 0.3761], ["O", "2i", 0.206, 0.3734, 0.7632], ["O", "2i", 0.2171, 0.7409, 0.6383], ["O", "2i", 0.2425, 0.0155, 0.8984], ["O", "2i", 0.292, 0.2423, 0.2027], ["O", "2i", 0.3016, 0.6359, 0.9123], ["O", "2i", 0.377, 0.5223, 0.371], ["O", "2i", 0.4104, 0.801, 0.1143], ["O", "2i", 0.4368, 0.8973, 0.3849]], "relaxed_in": "r²SCAN", "starting_structure": "a calculated one from the Materials Project"}, "values": {"binding_energy_from_the_valence_band_top_eV": 526.7, "binding_energy_from_the_valence_band_top_by_site_eV": {"O1": 525.86, "O2": 527.0, "O3": 526.85, "O4": 527.1, "O5": 526.14, "O6": 526.79, "O7": 526.83, "O8": 526.9, "O9": 526.88}, "counted_from": "the valence band's top"}, "ground_state": {"method": "r²SCAN", "program": "dft", "energy_above_hull_meV_per_atom": 0, "magnetic_order": "none"}, "notes_on_the_results": {"notes": ["The same calculation in plain r²SCAN gives a mean of 528.19 eV. Part of that difference is the core's own, and alike in all of the element's crystals."]}, "run_times": {"this_property": ["HSE06 single point (32 atoms, 12 k-points): 48 s on 16 vCPUs (AMD EPYC).", "r²SCAN DFPT permittivity and Born charges with their ground state (32 atoms, 24 k-points, further k-points of its own for the field's response): 49 s on 16 vCPUs (AMD EPYC).", "pydefect, image-charge correction: 2 s on 4 vCPUs (Intel Xeon).", "HSE06 ΔSCF core-level binding energy from a ground state and a spin-polarised core-hole run, 9 runs (64 atoms, 6 k-points): 16 to 21 min each on 32 vCPUs (AMD EPYC), summing to 2.8 h.", "r²SCAN single point (32 atoms, 12 k-points): 17 s on 4 vCPUs (AMD EPYC).", "r²SCAN ΔSCF core-level binding energy from a ground state and a spin-polarised core-hole run, 9 runs (64 atoms, 6 k-points): 73 to 94 s each on 16 vCPUs (AMD EPYC), summing to 12 min.", "Together these used 92 vCPU-hours."]}}